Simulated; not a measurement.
{"subject": "A step of wet etching: the Si–Ge bond of SiH₂(OH)–Ge(SiH₃)₃, attacked in water by HF₂⁻, with 3 further water molecules", "context": "The cluster is a free molecule that stands for one site of SiGe, with no lattice to hold it. The etchant is met in buffered and dilute HF. Clusters and etchants are crossed systematically, so this needn't be a workable etch, and one step's rate isn't a film's etch rate.", "cluster_smiles": "O[SiH2:1][Ge:2]([SiH3])([SiH3])[SiH3]", "etchant_smiles": "[F-:3].F", "numbered_atoms": "1 is the centre, 2 leaves it, and 3 or an atom like it attacks. Protons on N, O, S and halogens are free to move, so the names are of the starting forms.", "total_charge": -1, "method": {"search": "A learned potential (OrbMol-v2), with a correction for the solvent that we fitted to DFT, searched at random for the complexes, intermediates and saddles, with protons passing directly or by way of the other molecules. It kept only paths on which the named etchant breaks the named bond, though a water may bind the centre too, and which leave the cluster's other bonds whole. So an attack by another of the molecules, on another bond or on a capping group may be faster. Most of that search ran on a quicker network that we taught to copy the potential, which then refined the lowest. All structures are closed shells, so no path by way of radicals, or of the solid's own electrons and holes, was searched.", "structures_and_vibrations": "B3LYP-D4 in PySCF, in a C-PCM continuum of water with SMD's radii (but at least 2 Å for metals), then converged the lowest candidates, followed each saddle downhill to both its ends by relaxations in short steps, and gave the vibrations, by differences of its forces. Its basis is def2-SVP on H to F, and def2-TZVP on heavier atoms without the main groups' f functions, with diffuse functions on N, chalcogens and halogens. Every structure, vibration and energy here is from DFT or beyond. ", "energies": "Final energies are single points by PySCF, in the def2-TZVPD basis with density fitting, in SMD's continuum of water at 25 °C, with SMD18's radii for Br and I and at least 2 Å for each metal. Elements past Kr have def2's scalar-relativistic core potentials, and there is no other relativity, no spin–orbit coupling and no counterpoise correction. The second continuum is C-PCM, with 1.2 times the van der Waals radii (1.32 Å for H, and at least 2.4 Å for metals) and no surface tensions. The values in a vacuum are on the same structures. There most ions with two or more negative charges don't bind their last electrons, which only the basis holds in. CCSD(T) is a composite estimate of its basis limit in a vacuum, with ωB97M-V's solvation energy added: Hartree–Fock in quadruple zeta, MP2's correlation extrapolated from triple and quadruple zeta (both by PySCF), and Psi4's DLPNO-CCSD(T) less its local MP2 in triple zeta, with its normal cut-offs, but for a tight one on pairs and looser ones on triples. The bases are jun-cc-pV(n+d)Z for H, B to F and Al to Cl, cc-pwCVnZ for the d block, and aug-cc-pwCVnZ less its highest diffuse shell for the heavier p block, with core potentials from Cu on. The d block's outer cores and the heavier p block's d shells are correlated, and other cores are frozen. On 14 small reactions of ours, the local approximation was 0.014 eV (0.6% of their mean size) from canonical CCSD(T) on average, and at most 0.04 eV (3%), and bound every complex a little too weakly. ωB97M-V was repeated in def2-QZVPPD, as a check of the basis. Psi4 repeated ωB97M-V as a second code, with PCMSolver's IEF-PCM on the same spheres, in the median of five tilings. It began from PySCF's orbitals in a small basis, and took from PySCF SMD's surface tensions and any core potentials' integrals.", "charges_and_bond_orders": "Charges, Wiberg's bond orders (both in intrinsic atomic orbitals) and frontier levels are ωB97M-V's in SMD. Atoms are numbered by their lines in that point's own structure, and angles are in degrees.", "free_energies": "A free energy adds to each method's energy the zero-point and thermal terms of a rigid rotor and harmonic oscillator, with Grimme's free-rotor entropy for soft modes, at 1 mol/L. Each state is the lowest arrangement that was found for it, with no symmetry number or entropy of conformers, so values are for one bond. Changes of conformer and of hydrogen bonds, the moves of protons away from an intermediate's centre or within the reactants' and products' complexes, and a metal's uptake of water are all taken to be fast.", "barriers_and_rates": "The barrier is the largest rise in free energy along the path, from the separate reactants, their complex, or any intermediate that is reached before that rise's top. B3LYP-D4, with estimated thermal terms, judges which minima off the path are so reached. But where such a minimum seemed deep enough to raise the barrier, and its way in lay within about 30 kJ/mol of that top, ωB97M-V at 25 °C settles it for all methods. Every method's barrier is along the path that is lowest by ωB97M-V, which needn't be its own lowest. Rates are Eyring's, with no tunnelling or recrossing. The continuum is that of pure water at 25 °C at every temperature, which is a rough stand-in for a hot or concentrated bath, and its own entropy is counted in the energy. Bringing molecules together costs a gas's entropy here, so a barrier from the separate reactants probably grows too fast with temperature, by roughly 15 kJ/mol in 100 K, and these rates give no reliable activation energy."}, "known_errors": "These calculations missed their check against measurements, in every method. On 31 measured rates of molecules in water, ωB97M-V's barriers are 13 kJ/mol (17%) off on average, which is over a hundredfold in rate. It orders 49 of 53 clearly different pairs of molecules' rates rightly, but its differences are about as far off as the measured ones are large. Against 19 etch rates of Si, Ge and their compounds, each taken as one site's barrier, it's 27 kJ/mol (30%) off, and orders only 16 of 21 clear pairs rightly, so it doesn't predict selectivities. Its 22 activation energies are 30 kJ/mol (51%) too low on average. No molecule tested an oxidation, fluoride's attack on Si, or any bond of Si or Ge but Si–O, and nothing tested HfO₂, ZrO₂, a low-k film or any III–V compound but AlN. For bonds of Ge, ωB97M-V rightly makes SiGe slower than Si in TMAH, but with a barrier 40 kJ/mol (46%) too high. That of Ge in H₂O₂ is 57 (83%) too high, which wrongly makes it slower than Si there, though it really etches far faster. In our own tests, three new searches in place of the one, with an earlier and less thorough way of following them up, moved 102 barriers by 4 kJ/mol (6%) on average, 13 of them by over 10, and by at most 26. Converging and vibrating the structures again in a triple-zeta basis on every atom moved 21 smaller cases' barriers by 1.2 kJ/mol (1.4%) on average, and by at most 4. The forces leave out the grid's response. Adding it, on a finer grid, moved 34 structures' free energies by 0.3 kJ/mol on average (0.4% of a typical barrier), and by at most 3.", "separate_reactants": {"about": "The zero of every level is the cluster alone at 1 mol/L, and the etchant together with its waters at 1 mol/L, each in the continuum. The etchant's waters are arranged as in a further search, for forms with fewer hydrogen bonds, whose softer vibrations lower the free energy. ", "cluster": {"centre": "Si2", "centre's_charge": 0.94, "centre's_neighbours": [{"atoms": "Si2–Ge3", "group": "Ge(Si)(Si)(Si), which leaves", "length_ang": 2.392, "bond_order": 0.93, "charge": -0.36}, {"atoms": "Si2–O1", "group": "OH", "length_ang": 1.667, "bond_order": 0.75, "charge": -0.91, "hydrogen_bonds_accepted": 0, "angle_from_the_leaving_atom": 112}, {"atoms": "Si2–H8", "group": "H", "length_ang": 1.482, "bond_order": 0.93, "charge": -0.15, "angle_from_the_leaving_atom": 111}, {"atoms": "Si2–H9", "group": "H", "length_ang": 1.488, "bond_order": 0.9, "charge": -0.17, "angle_from_the_leaving_atom": 110}], "highest_filled_eV": -9.314, "lowest_empty_eV": 0.685, "imaginary_modes_counted_as_real_per_cm": ["53i"]}, "etchant_with_its_waters": {"molecules": "HF₂⁻ + 3 H₂O", "highest_filled_eV": -11.33, "imaginary_modes_counted_as_real_per_cm": ["52i"]}}, "mechanism": "associative: the centre takes a new group, and the bond breaks afterwards", "lowest_path_found": [{"point": "the reactants' complex", "molecules": "GeSi₄H₁₂O + HF₂⁻ + 3 H₂O", "free_energy_at_25_C_kJ_per_mol": {"ωB97M-V": 26.1, "PBE0-D3(BJ)": 19.5, "r²SCAN-D4": 18.5, "LC-ωPBE-D3(BJ)": 25.5, "ωB97M-V in C-PCM": 27.1}, "energy_without_thermal_terms_by_ωB97M-V_kJ_per_mol": -43.5, "centre": "Si2", "centre's_charge": 0.93, "centre's_neighbours": [{"atoms": "Si2–Ge3", "group": "Ge(Si)(Si)(Si), which leaves", "length_ang": 2.395, "bond_order": 0.93, "charge": -0.36}, {"atoms": "Si2–O1", "group": "OH", "length_ang": 1.659, "bond_order": 0.76, "charge": -0.9, "hydrogen_bonds_accepted": 1, "angle_from_the_leaving_atom": 112}, {"atoms": "Si2–H13", "group": "H", "length_ang": 1.483, "bond_order": 0.93, "charge": -0.15, "angle_from_the_leaving_atom": 111}, {"atoms": "Si2–H14", "group": "H", "length_ang": 1.489, "bond_order": 0.9, "charge": -0.17, "angle_from_the_leaving_atom": 109}]}, {"point": "held point 1", "what": "No clearly lower saddle was found for this part, in which Si2–F7 forms. So B3LYP-D4 held that bond at a series of lengths, and relaxed each structure from its neighbour, starting from an arrangement that the learned potential had searched for. This is that scan's highest point.", "scan's_lengths_ang": [1.85, 1.96, 2.11, 2.27, 2.43], "scan's_B3LYP-D4_energies_above_a_minimum_with_the_bond_whole_kJ_per_mol": [14.1, 10.0, 8.7, 8.0, 7.6], "free_energy_at_25_C_kJ_per_mol": {"ωB97M-V": 45.2, "PBE0-D3(BJ)": 51.7, "r²SCAN-D4": 47.4, "LC-ωPBE-D3(BJ)": 52.9, "ωB97M-V in C-PCM": 44.3}, "energy_without_thermal_terms_by_ωB97M-V_kJ_per_mol": -36.4, "centre": "Si2", "centre's_charge": 0.99, "centre's_neighbours": [{"atoms": "Si2–Ge3", "group": "Ge(Si)(Si)(Si), which leaves", "length_ang": 2.422, "bond_order": 0.88, "charge": -0.35}, {"atoms": "Si2–O1", "group": "OH", "length_ang": 1.785, "bond_order": 0.55, "charge": -0.91, "hydrogen_bonds_accepted": 1, "angle_from_the_leaving_atom": 95}, {"atoms": "Si2–F7", "group": "F", "length_ang": 1.847, "bond_order": 0.34, "charge": -0.59, "hydrogen_bonds_accepted": 2, "angle_from_the_leaving_atom": 88}, {"atoms": "Si2–H13", "group": "H", "length_ang": 1.481, "bond_order": 0.9, "charge": -0.19, "angle_from_the_leaving_atom": 124}, {"atoms": "Si2–H14", "group": "H", "length_ang": 1.489, "bond_order": 0.9, "charge": -0.19, "angle_from_the_leaving_atom": 114}]}, {"point": "intermediate 1", "what": "an adduct", "molecules": "GeSi₄H₁₂OF⁻ + HF + 3 H₂O", "free_energy_at_25_C_kJ_per_mol": {"ωB97M-V": 35.9, "PBE0-D3(BJ)": 40.8, "r²SCAN-D4": 34.5, "LC-ωPBE-D3(BJ)": 41.2, "ωB97M-V in C-PCM": 30.3}, "energy_without_thermal_terms_by_ωB97M-V_kJ_per_mol": -46.1, "centre": "Si2", "centre's_charge": 0.99, "centre's_neighbours": [{"atoms": "Si2–Ge3", "group": "Ge(Si)(Si)(Si), which leaves", "length_ang": 2.419, "bond_order": 0.88, "charge": -0.34}, {"atoms": "Si2–O1", "group": "OH", "length_ang": 1.823, "bond_order": 0.5, "charge": -0.84, "hydrogen_bonds_accepted": 1, "angle_from_the_leaving_atom": 94}, {"atoms": "Si2–F7", "group": "F", "length_ang": 1.827, "bond_order": 0.38, "charge": -0.66, "hydrogen_bonds_accepted": 1, "angle_from_the_leaving_atom": 89}, {"atoms": "Si2–H13", "group": "H", "length_ang": 1.485, "bond_order": 0.9, "charge": -0.19, "angle_from_the_leaving_atom": 116}, {"atoms": "Si2–H14", "group": "H", "length_ang": 1.484, "bond_order": 0.9, "charge": -0.19, "angle_from_the_leaving_atom": 123}]}, {"point": "saddle 1", "what": "Between the two ends of its descents, Si2–Ge3 breaks.", "unstable_mode_per_cm": "16i", "that_mode_mostly_changes": ["Si2–Ge3"], "free_energy_at_25_C_kJ_per_mol": {"ωB97M-V": 31.6, "PBE0-D3(BJ)": 37.0, "r²SCAN-D4": 29.0, "LC-ωPBE-D3(BJ)": 62.7, "ωB97M-V in C-PCM": 27.0}, "energy_without_thermal_terms_by_ωB97M-V_kJ_per_mol": -49.7, "note": "By ωB97M-V, with the thermal terms, it lies under a neighbouring minimum, and so is no barrier from that side.", "centre": "Si2", "centre's_charge": 1.43, "centre's_neighbours": [{"atoms": "Si2–Ge3", "group": "Ge(Si)(Si)(Si), which leaves", "length_ang": 3.575, "bond_order": 0.06, "charge": -0.61}, {"atoms": "Si2–O1", "group": "OH", "length_ang": 1.649, "bond_order": 0.73, "charge": -0.89, "hydrogen_bonds_accepted": 1, "angle_from_the_leaving_atom": 69}, {"atoms": "Si2–F7", "group": "F", "length_ang": 1.628, "bond_order": 0.61, "charge": -0.58, "hydrogen_bonds_accepted": 1, "angle_from_the_leaving_atom": 169}, {"atoms": "Si2–H13", "group": "H", "length_ang": 1.474, "bond_order": 0.88, "charge": -0.18, "angle_from_the_leaving_atom": 84}, {"atoms": "Si2–H14", "group": "H", "length_ang": 1.472, "bond_order": 0.87, "charge": -0.2, "angle_from_the_leaving_atom": 73}]}, {"point": "intermediate 2", "what": "an intermediate with the bond broken and a new group on the centre", "molecules": "GeSi₃H₉⁻ + SiH₃OF + HF + 3 H₂O", "free_energy_at_25_C_kJ_per_mol": {"ωB97M-V": 7.6, "PBE0-D3(BJ)": 9.7, "r²SCAN-D4": 1.1, "LC-ωPBE-D3(BJ)": 35.7, "ωB97M-V in C-PCM": 3.1}, "energy_without_thermal_terms_by_ωB97M-V_kJ_per_mol": -68.2, "centre": "Si2", "centre's_charge": 1.44, "centre's_neighbours": [{"atoms": "Si2–Ge3", "group": "Ge(Si)(Si)(Si), which leaves", "length_ang": 4.783, "bond_order": 0, "charge": -0.62}, {"atoms": "Si2–O1", "group": "OH", "length_ang": 1.628, "bond_order": 0.8, "charge": -0.91, "hydrogen_bonds_accepted": 1, "angle_from_the_leaving_atom": 58}, {"atoms": "Si2–F7", "group": "F", "length_ang": 1.631, "bond_order": 0.6, "charge": -0.6, "hydrogen_bonds_accepted": 0, "angle_from_the_leaving_atom": 147}, {"atoms": "Si2–H13", "group": "H", "length_ang": 1.473, "bond_order": 0.88, "charge": -0.2, "angle_from_the_leaving_atom": 61}, {"atoms": "Si2–H14", "group": "H", "length_ang": 1.472, "bond_order": 0.89, "charge": -0.19, "angle_from_the_leaving_atom": 108}], "imaginary_modes_counted_as_real_per_cm": ["8i"]}, {"point": "saddle 2", "what": "Between the two ends of its descents, H24 moves from O9 to Ge3.", "unstable_mode_per_cm": "1430i", "that_mode_mostly_changes": ["O9–H24", "Ge3–H24"], "free_energy_at_25_C_kJ_per_mol": {"ωB97M-V": 26.9, "PBE0-D3(BJ)": 26.9, "r²SCAN-D4": 8.5, "LC-ωPBE-D3(BJ)": 44.6, "ωB97M-V in C-PCM": 24.2}, "energy_without_thermal_terms_by_ωB97M-V_kJ_per_mol": -39.3, "centre": "Si2", "centre's_charge": 1.43, "centre's_neighbours": [{"atoms": "Si2–Ge3", "group": "Ge(Si)(Si)(Si), which leaves", "length_ang": 4.125, "bond_order": 0, "charge": -0.44}, {"atoms": "Si2–O1", "group": "OH", "length_ang": 1.619, "bond_order": 0.84, "charge": -0.94, "hydrogen_bonds_accepted": 0, "angle_from_the_leaving_atom": 77}, {"atoms": "Si2–F7", "group": "F", "length_ang": 1.634, "bond_order": 0.6, "charge": -0.6, "hydrogen_bonds_accepted": 0, "angle_from_the_leaving_atom": 156}, {"atoms": "Si2–H13", "group": "H", "length_ang": 1.474, "bond_order": 0.86, "charge": -0.21, "angle_from_the_leaving_atom": 53}, {"atoms": "Si2–H14", "group": "H", "length_ang": 1.473, "bond_order": 0.89, "charge": -0.19, "angle_from_the_leaving_atom": 94}], "other_changing_bonds": [{"atoms": "Ge3–H24", "length_ang": 1.837, "bond_order": 0.55}, {"atoms": "O9–H24", "length_ang": 1.273, "bond_order": 0.37}], "other_imaginary_modes_counted_as_real_per_cm": ["7i"]}, {"point": "the products' complex", "molecules": "SiH₃OF₂⁻ + GeSi₃H₁₀ + 3 H₂O", "free_energy_at_25_C_kJ_per_mol": {"ωB97M-V": -73.2, "PBE0-D3(BJ)": -47.4, "r²SCAN-D4": -65.2, "LC-ωPBE-D3(BJ)": -57.0, "ωB97M-V in C-PCM": -71.6}, "energy_without_thermal_terms_by_ωB97M-V_kJ_per_mol": -152.1, "centre": "Si2", "centre's_charge": 1.45, "centre's_neighbours": [{"atoms": "Si2–Ge3", "group": "GeH(Si)(Si)(Si), which leaves", "length_ang": 4.32, "bond_order": 0, "charge": -0.13}, {"atoms": "Si2–O1", "group": "OH", "length_ang": 1.694, "bond_order": 0.67, "charge": -0.88, "hydrogen_bonds_accepted": 1}, {"atoms": "Si2–F7", "group": "F", "length_ang": 1.749, "bond_order": 0.46, "charge": -0.69, "hydrogen_bonds_accepted": 0}, {"atoms": "Si2–F8", "group": "F", "length_ang": 1.762, "bond_order": 0.43, "charge": -0.65, "hydrogen_bonds_accepted": 1}, {"atoms": "Si2–H13", "group": "H", "length_ang": 1.485, "bond_order": 0.84, "charge": -0.26}, {"atoms": "Si2–H14", "group": "H", "length_ang": 1.486, "bond_order": 0.85, "charge": -0.25}]}], "barrier": {"at_25_C_kJ_per_mol": {"ωB97M-V": 45.2, "PBE0-D3(BJ)": 51.7, "r²SCAN-D4": 47.4, "LC-ωPBE-D3(BJ)": 62.7, "ωB97M-V in C-PCM": 44.3}, "range_over_the_methods_kJ_per_mol": 18.4, "that_range_as_percent_of_ωB97M-V's_barrier": 41, "by_ωB97M-V_it_runs": "from the separate reactants to held point 1", "its_parts_by_ωB97M-V_kJ_per_mol": {"energy_in_a_vacuum": -92.1, "the_continuum": 55.7, "zero_point_energy": 15.8, "thermal_enthalpy": -5.4, "minus_T_times_entropy": 71.1}, "the_same_rise_by_the_structures'_B3LYP-D4_kJ_per_mol": 65.0, "the_same_rise_in_repeats_kJ_per_mol": {"ωB97M-V/def2-QZVPPD": 45.9, "ωB97M-V by Psi4": 45.0}}, "rates": [{"celsius": 25, "barrier_by_ωB97M-V_kJ_per_mol": 45.2, "log10_of_the_rate_per_second_with_1_mol_per_L_of_etchant": {"ωB97M-V": 4.9, "PBE0-D3(BJ)": 3.7, "r²SCAN-D4": 4.5, "LC-ωPBE-D3(BJ)": 1.8, "ωB97M-V in C-PCM": 5.0}, "log10_of_the_dilute_rate_constant_from_the_separate_reactants_by_ωB97M-V_L_per_mol_s": 4.9}, {"celsius": 80, "barrier_by_ωB97M-V_kJ_per_mol": 57.4, "log10_of_the_rate_per_second_with_1_mol_per_L_of_etchant": {"ωB97M-V": 4.4, "PBE0-D3(BJ)": 3.4, "r²SCAN-D4": 4.1, "LC-ωPBE-D3(BJ)": 1.7, "ωB97M-V in C-PCM": 4.5}}], "ways_into_side_wells": [{"from": "intermediate 1", "to": "an adduct", "point": "saddle 3", "what": "Between the two ends of its descents, H24 moves from F8 to O9 and H25 moves from O9 to O1.", "unstable_mode_per_cm": "316i", "that_mode_mostly_changes": ["F8–H24", "O1–H25", "O9–H24", "O9–H25"], "free_energy_at_25_C_kJ_per_mol": {"ωB97M-V": 47.1, "PBE0-D3(BJ)": 44.9, "r²SCAN-D4": 36.7, "LC-ωPBE-D3(BJ)": 50.9, "ωB97M-V in C-PCM": 40.4}, "energy_without_thermal_terms_by_ωB97M-V_kJ_per_mol": -22.6, "centre": "Si2", "centre's_charge": 1.02, "centre's_neighbours": [{"atoms": "Si2–Ge3", "group": "Ge(Si)(Si)(Si), which leaves", "length_ang": 2.42, "bond_order": 0.87, "charge": -0.35}, {"atoms": "Si2–O1", "group": "OH", "length_ang": 1.824, "bond_order": 0.49, "charge": -0.87, "hydrogen_bonds_accepted": 1, "angle_from_the_leaving_atom": 95}, {"atoms": "Si2–F7", "group": "F", "length_ang": 1.79, "bond_order": 0.4, "charge": -0.69, "hydrogen_bonds_accepted": 0, "angle_from_the_leaving_atom": 88}, {"atoms": "Si2–H13", "group": "H", "length_ang": 1.489, "bond_order": 0.89, "charge": -0.2, "angle_from_the_leaving_atom": 120}, {"atoms": "Si2–H14", "group": "H", "length_ang": 1.492, "bond_order": 0.89, "charge": -0.21, "angle_from_the_leaving_atom": 118}], "other_changing_bonds": [{"atoms": "O1–H25", "length_ang": 1.366, "bond_order": 0.29}, {"atoms": "F8–H24", "length_ang": 1.17, "bond_order": 0.38}, {"atoms": "O9–H24", "length_ang": 1.178, "bond_order": 0.45}, {"atoms": "O9–H25", "length_ang": 1.091, "bond_order": 0.55}]}, {"from": "the reactants' complex", "to": "an adduct", "point": "held point 2", "what": "No lower saddle was found for this part, in which Si2–F7 forms and H24 moves from F8 to O1. In its place this is the structure relaxed with Si2–F7 held apart, from which DFT falls to the bonded side when it's let go.", "force_left_on_that_bond_eV_per_ang": 0.14, "free_energy_at_25_C_kJ_per_mol": {"ωB97M-V": 86.8, "PBE0-D3(BJ)": 86.0, "r²SCAN-D4": 83.4, "LC-ωPBE-D3(BJ)": 88.7, "ωB97M-V in C-PCM": 92.7}, "energy_without_thermal_terms_by_ωB97M-V_kJ_per_mol": 15.3, "centre": "Si2", "centre's_charge": 0.92, "centre's_neighbours": [{"atoms": "Si2–Ge3", "group": "Ge(Si)(Si)(Si), which leaves", "length_ang": 2.388, "bond_order": 0.94, "charge": -0.34}, {"atoms": "Si2–O1", "group": "OH", "length_ang": 1.685, "bond_order": 0.69, "charge": -0.85, "hydrogen_bonds_accepted": 1, "angle_from_the_leaving_atom": 109}, {"atoms": "Si2–F7", "group": "F", "length_ang": 3.275, "bond_order": 0.04, "charge": -0.81, "hydrogen_bonds_accepted": 1, "angle_from_the_leaving_atom": 78}, {"atoms": "Si2–H13", "group": "H", "length_ang": 1.48, "bond_order": 0.94, "charge": -0.14, "angle_from_the_leaving_atom": 112}, {"atoms": "Si2–H14", "group": "H", "length_ang": 1.482, "bond_order": 0.92, "charge": -0.16, "angle_from_the_leaving_atom": 113}], "other_imaginary_modes_counted_as_real_per_cm": ["71i", "34i"]}], "net_reaction": {"about": "That bond's reaction with the neutral reagent, between separate molecules in the continuum with no explicit water, each at 1 mol/L but for water, which is pure. Against eight measured equilibria, ωB97M-V's net reactions are 28 kJ/mol (109%) too favourable for the four in which HF replaces a borate's OH, and 6 (47%) off on average for the rest. Against the NBS tables (Wagman et al., J. Phys. Chem. Ref. Data 11, Suppl. 2, 1982), ωB97M-V in SMD hydrates a lone HF 14 kJ/mol (43%) too weakly, and a water 4 kJ/mol (16%) too strongly, which by itself makes the side with HF too high.", "smiles": "F + O[SiH2][Ge]([SiH3])([SiH3])[SiH3] >> O[SiH2]F + [SiH3][GeH]([SiH3])[SiH3]", "free_energy_at_25_C_kJ_per_mol": {"ωB97M-V": -123.7, "PBE0-D3(BJ)": -103.9, "r²SCAN-D4": -120.3, "LC-ωPBE-D3(BJ)": -110.8, "CCSD(T)": -119.4, "ωB97M-V in C-PCM": -125.2}, "energy_without_thermal_terms_by_ωB97M-V_kJ_per_mol": -112.8}, "starts_in_the_search": 9225, "doubts": ["Some of these results are doubtful; see the notes after them."], "series": ["SiH₂(OH) bound to a larger piece of Si or SiGe, in which what changes is the group that leaves", "SiH₂(OH)–Ge(SiH₃)₃ with each etchant"], "structures_ang": {"the separate cluster": ["O 2.406 -1.253 -1.678", "Si 2.153 0.007 -0.616", "Ge -0.128 0.139 0.089", "Si -1.524 0.631 -1.789", "Si -0.368 1.852 1.740", "Si -0.785 -1.957 1.033", "H 2.176 -2.151 -1.392", "H 2.548 1.218 -1.373", "H 3.037 -0.130 0.574", "H -1.398 -0.433 -2.819", "H -2.948 0.719 -1.373", "H -1.128 1.928 -2.399", "H 0.483 1.553 2.922", "H -1.783 1.941 2.185", "H 0.037 3.171 1.186", "H -0.593 -3.051 0.045", "H 0.032 -2.262 2.237", "H -2.217 -1.924 1.429"], "the reactants' complex": ["O -1.943 -0.017 -1.187", "Si -2.057 0.153 0.460", "Ge -0.002 -0.397 1.561", "Si -0.011 -2.726 2.097", "Si 1.922 0.017 0.205", "Si 0.187 0.898 3.561", "F 1.457 0.963 -3.734", "F 1.005 -1.271 -3.897", "O -0.068 3.663 -0.088", "O -0.532 2.115 -2.315", "O -0.727 -2.169 -2.132", "H -1.499 -0.844 -1.544", "H -2.426 1.568 0.702", "H -3.138 -0.713 1.007", "H -0.098 -3.525 0.845", "H -1.178 -3.067 2.952", "H 1.231 -3.116 2.815", "H 3.142 -0.337 0.978", "H 1.888 -0.818 -1.021", "H 2.014 1.446 -0.185", "H -0.998 0.698 4.435", "H 0.280 2.342 3.217", "H 1.405 0.516 4.323", "H 1.241 -0.136 -3.815", "H -0.182 3.076 -0.875", "H 0.186 3.067 0.631", "H -1.048 1.346 -1.987", "H 0.222 1.720 -2.811", "H -0.230 -2.601 -1.420", "H -0.042 -1.853 -2.777"], "held point 1": ["O 1.185 -1.426 -1.921", "Si 0.321 0.131 -1.794", "Ge -0.868 -0.438 0.238", "Si -1.421 1.326 1.752", "Si -2.969 -1.363 -0.449", "Si 0.131 -2.169 1.554", "F -0.414 1.821 -1.667", "F -2.694 2.528 -2.142", "O 1.360 3.227 0.047", "O 3.275 -1.169 -0.251", "O 2.657 1.056 1.263", "H 0.636 -2.224 -1.894", "H 1.623 0.838 -1.825", "H -0.479 -0.038 -3.037", "H -0.234 1.759 2.538", "H -1.971 2.515 1.048", "H -2.450 0.864 2.725", "H -3.784 -0.364 -1.192", "H -2.760 -2.529 -1.352", "H -3.778 -1.833 0.710", "H -0.844 -2.701 2.546", "H 1.309 -1.671 2.313", "H 0.579 -3.310 0.711", "H -1.787 2.230 -1.944", "H 1.812 2.450 0.448", "H 0.712 2.838 -0.567", "H 3.399 -1.966 0.286", "H 2.514 -1.374 -0.859", "H 2.855 0.245 0.733", "H 2.085 0.748 1.982"], "intermediate 1": ["O -0.359 1.720 -1.873", "Si 0.304 0.021 -1.867", "Ge -0.844 -0.606 0.167", "Si -1.374 1.157 1.695", "Si -2.966 -1.512 -0.481", "Si 0.135 -2.338 1.495", "F 1.034 -1.652 -1.929", "F -2.631 2.334 -2.161", "O 1.302 2.963 -0.039", "O 3.231 -1.380 -0.382", "O 2.657 0.863 1.149", "H 0.108 2.285 -1.214", "H -0.421 -0.277 -3.129", "H 1.690 0.552 -1.870", "H -0.179 1.579 2.476", "H -1.917 2.357 1.005", "H -2.399 0.701 2.674", "H -2.787 -2.699 -1.363", "H -3.767 -1.947 0.697", "H -3.779 -0.517 -1.232", "H -0.837 -2.823 2.515", "H 1.337 -1.856 2.228", "H 0.540 -3.509 0.672", "H -1.618 2.052 -2.012", "H 0.945 3.490 0.691", "H 1.779 2.212 0.394", "H 3.391 -2.182 0.138", "H 2.461 -1.592 -0.959", "H 2.835 0.052 0.614", "H 2.129 0.552 1.900"], "saddle 1": ["O -0.879 -1.636 -1.363", "Si -2.027 -1.122 -0.297", "Ge 1.184 -1.324 1.260", "Si 0.004 -1.242 3.367", "Si 1.610 1.052 1.257", "Si 3.303 -1.946 2.227", "F -3.332 -0.917 -1.250", "F -1.532 3.156 -1.496", "O -0.456 0.164 -3.518", "O -2.944 1.392 -3.153", "O 0.582 2.261 -2.236", "H -0.014 -1.770 -0.903", "H -2.397 -2.145 0.696", "H -1.738 0.199 0.285", "H -0.210 -2.604 3.951", "H -1.371 -0.671 3.205", "H 0.623 -0.443 4.473", "H 2.492 1.618 2.327", "H 0.348 1.852 1.327", "H 2.257 1.503 -0.023", "H 3.335 -3.387 2.628", "H 3.731 -1.192 3.448", "H 4.431 -1.788 1.257", "H -0.612 2.792 -1.769", "H -1.359 0.559 -3.523", "H -0.523 -0.545 -2.845", "H -2.591 2.049 -2.519", "H -3.387 0.729 -2.599", "H 1.163 1.987 -1.504", "H 0.310 1.422 -2.712"], "intermediate 2": ["O 0.440 -0.254 2.583", "Si 1.091 -1.742 2.692", "Ge -0.612 -0.040 -1.441", "Si -1.178 -2.369 -1.723", "Si -0.504 0.437 -3.803", "Si 1.756 -0.443 -1.207", "F 0.735 -2.374 4.152", "F -2.356 2.829 1.980", "O -2.008 0.075 1.716", "O -0.564 2.889 0.390", "O 1.581 2.140 1.819", "H 1.267 1.251 2.109", "H 0.517 -2.685 1.715", "H 2.557 -1.621 2.657", "H -1.155 -3.115 -0.427", "H -0.310 -3.168 -2.646", "H -2.567 -2.548 -2.250", "H 0.218 -0.560 -4.658", "H -1.862 0.561 -4.419", "H 0.169 1.744 -4.083", "H 2.084 -1.233 0.020", "H 2.436 -1.180 -2.320", "H 2.535 0.827 -1.054", "H -1.809 0.103 0.752", "H -0.518 -0.134 2.283", "H -2.262 0.997 1.927", "H -1.579 2.887 1.289", "H -0.713 2.099 -0.185", "H 2.338 1.964 1.239", "H 0.270 2.663 0.894"], "saddle 2": ["O 0.463 -1.524 -2.087", "Si 1.235 -0.110 -2.245", "Ge 0.264 -0.231 1.762", "Si 1.695 -2.139 1.450", "Si -0.176 -0.394 4.120", "Si 1.896 1.533 1.744", "F 1.122 0.411 -3.790", "F -2.040 -1.478 -1.975", "O -2.268 0.101 -0.012", "O -2.010 2.322 -1.528", "O -2.355 0.571 -3.603", "H -0.552 -1.542 -2.035", "H 0.643 0.975 -1.441", "H 2.672 -0.318 -1.997", "H 2.552 -2.435 2.637", "H 2.628 -1.963 0.301", "H 0.920 -3.385 1.178", "H 1.053 -0.506 4.960", "H -0.924 0.793 4.632", "H -1.014 -1.586 4.449", "H 2.614 1.614 0.438", "H 1.273 2.871 1.964", "H 2.953 1.390 2.789", "H -1.218 -0.039 0.694", "H -2.202 -0.581 -0.763", "H -2.170 0.982 -0.474", "H -1.082 2.602 -1.491", "H -2.081 1.785 -2.359", "H -2.251 -0.254 -3.059", "H -1.641 0.538 -4.258"], "the products' complex": ["O 1.890 -0.644 1.482", "Si 2.831 0.723 1.141", "Ge -1.341 0.712 0.019", "Si -2.966 1.195 -1.667", "Si -2.006 -1.234 1.235", "Si -1.126 2.567 1.509", "F 2.624 1.319 2.772", "F 3.050 0.109 -0.496", "O -0.087 -2.107 -2.385", "O 1.792 -0.085 -2.931", "O 1.106 -2.755 -0.012", "H 1.909 -3.261 -0.206", "H 2.166 1.934 0.597", "H 4.301 0.650 1.345", "H -2.604 2.424 -2.421", "H -3.066 0.066 -2.631", "H -4.301 1.402 -1.048", "H -3.323 -0.974 1.876", "H -2.152 -2.406 0.334", "H -1.027 -1.565 2.301", "H -0.308 2.210 2.696", "H -2.474 2.983 1.981", "H -0.494 3.726 0.825", "H -0.957 -1.727 -2.188", "H 1.533 -0.660 2.381", "H 0.296 -2.341 -1.503", "H 2.212 0.014 -2.052", "H 1.099 -0.767 -2.789", "H 1.417 -1.971 0.510", "H 0.009 0.464 -0.675"], "saddle 3": ["O -0.006 0.324 -1.880", "Si -0.593 1.912 -1.202", "Ge -0.559 1.172 1.101", "Si 1.407 1.989 2.190", "Si -2.372 2.121 2.338", "Si -0.610 -1.184 1.501", "F -1.211 3.489 -0.623", "F -0.228 -3.610 -1.945", "O -1.477 -1.629 -2.122", "O 2.284 -3.220 -1.225", "O 2.517 -0.497 -1.067", "H 0.897 0.048 -1.598", "H -1.830 1.751 -2.015", "H 0.618 2.613 -1.720", "H 1.517 3.466 2.027", "H 1.402 1.702 3.652", "H 2.641 1.383 1.621", "H -2.185 3.583 2.547", "H -2.516 1.498 3.684", "H -3.666 1.932 1.625", "H 0.503 -1.894 0.820", "H -0.494 -1.469 2.959", "H -1.888 -1.789 1.036", "H -0.851 -2.624 -2.045", "H -0.824 -0.762 -2.014", "H -1.871 -1.583 -3.007", "H 1.341 -3.390 -1.476", "H 2.381 -3.606 -0.341", "H 2.475 -1.485 -1.122", "H 3.201 -0.239 -1.703"], "held point 2": ["O 0.752 1.695 -1.370", "Si 0.432 0.082 -1.737", "Ge -0.540 -0.955 0.182", "Si -1.912 0.700 1.239", "Si -1.884 -2.879 -0.253", "Si 1.153 -1.542 1.764", "F -0.202 -2.944 -2.818", "F -0.809 3.564 -1.457", "O 2.021 2.466 0.787", "O 1.864 -3.797 -1.731", "O 0.106 4.417 1.072", "H 1.298 1.912 -0.549", "H -0.513 0.157 -2.873", "H 1.705 -0.554 -2.152", "H -2.716 0.088 2.330", "H -1.081 1.782 1.827", "H -2.850 1.314 0.262", "H -1.092 -4.126 -0.358", "H -2.773 -3.035 0.937", "H -2.768 -2.702 -1.430", "H 0.555 -2.202 2.955", "H 1.890 -0.334 2.224", "H 2.136 -2.480 1.158", "H -0.187 2.775 -1.460", "H 1.372 3.177 1.019", "H 1.960 1.816 1.504", "H 1.950 -3.340 -0.882", "H 1.005 -3.425 -2.154", "H -0.538 4.149 1.745", "H -0.335 4.224 0.220"]}, "notes_on_the_results": {"doubts": ["For saddle 1: the surface is so flat that the vibrations don't confirm it as a saddle.", "The highest point of the climb is held point 1, and no saddle, so the barrier is only a rough one."]}, "run_times": ["search by a learned potential (OrbMol-v2) plus a model of solvation (30 atoms): 790 s on 32 vCPUs (AMD EPYC).", "convergence of saddles, with the descents to their ends, by B3LYP-D4 in C-PCM water, in PySCF, 6 runs (30 atoms): 375 to 1,378 s each on 16 vCPUs (AMD EPYC).", "relaxation of the lowest candidates by B3LYP-D4 in C-PCM water, in PySCF, 5 runs (30 atoms): 562 to 918 s each on 16 vCPUs (AMD EPYC, Intel Xeon).", "vibrations by B3LYP-D4 in C-PCM water, in PySCF, 10 runs (30 atoms): 699 to 1,244 s each on 32 vCPUs (AMD EPYC, Intel Xeon).", "def2-TZVPD single points in PySCF, in four functionals in SMD water, and in ωB97M-V also in C-PCM and a vacuum, 10 runs (30 atoms): 531 to 882 s each on 8 vCPUs (AMD EPYC, Intel Xeon).", "search by a learned potential (OrbMol-v2) plus a model of solvation, 6 runs (12 to 30 atoms): 23 to 977 s each on 16 vCPUs (AMD EPYC, Intel Xeon).", "relaxed scan of a bond by B3LYP-D4 in C-PCM water, in PySCF (30 atoms): 324 s on 16 vCPUs (AMD EPYC).", "relaxation of the lowest candidates by B3LYP-D4 in C-PCM water, in PySCF (18 atoms): 195 s on 8 vCPUs (AMD EPYC).", "vibrations by B3LYP-D4 in C-PCM water, in PySCF, 2 runs (14 to 18 atoms): 105 to 264 s each on 16 vCPUs (AMD EPYC).", "relaxation of the lowest candidates by B3LYP-D4 in C-PCM water, in PySCF, 7 runs (2 to 14 atoms): 12 to 130 s each on 4 vCPUs (AMD EPYC, Intel Xeon).", "vibrations by B3LYP-D4 in C-PCM water, in PySCF, 5 runs (2 to 12 atoms): 7 to 189 s each on 4 vCPUs (AMD EPYC, Intel Xeon).", "def2-TZVPD single points in PySCF, in four functionals in SMD water, and in ωB97M-V also in C-PCM and a vacuum, 6 runs (2 to 18 atoms): 11 to 252 s each on 4 vCPUs (AMD EPYC, Intel Xeon).", "search by a learned potential (OrbMol-v2) plus a model of solvation, 2 runs (2 to 6 atoms): 11 to 99 s each on 4 vCPUs (AMD EPYC).", "ωB97M-V/def2-QZVPPD single point in SMD water, in PySCF, 9 runs (30 atoms): 315 to 449 s each on 16 vCPUs (AMD EPYC, Intel Xeon).", "ωB97M-V/def2-QZVPPD single point in SMD water, in PySCF (18 atoms): 173 s on 8 vCPUs (AMD EPYC).", "ωB97M-V/def2-QZVPPD single point in SMD water, in PySCF (12 atoms): 67 s on 4 vCPUs (AMD EPYC)."]}